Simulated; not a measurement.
{"formula": "BiCuSe2", "space_group": "Pnma", "property": "electronic permittivity and Born charges", "method": {"name": "HSE06 perturbation theory, with the ions held, on the structure from r²SCAN+rVV10", "program": "dft", "known_error": "In our tests of HSE06 on 19 crystals without moments, the electronic permittivity was typically 2% from the measured one, and at worst 35% too low."}, "notes": ["Those differ slightly, which adds to the error of any difference between the runs, and can by itself fail a check.", "The structure's stability wasn't tested in HSE06.", "The remaining notes are on the crystal's structure and ground state.", "The ground state's band edges weren't searched for again with spin–orbit coupling, so its gap with that may be too wide. The ground state's two gaps alone don't show whether spin–orbit coupling has inverted the bands.", "r²SCAN+rVV10 puts Cu's and Ag's filled d levels too high, so such a compound's gap is typically 0.6 to 1.1 eV too narrow, and can close.", "With spin–orbit coupling a gap in r²SCAN+rVV10 is usually too narrow, unless the bands are inverted, so it needn't be nearer the real one than the gap without."], "caution": "Some of these results are doubtful; see the notes after them.", "values": {"electronic_permittivity": null, "refractive_index": null, "principal_refractive_indices": null, "birefringence": null, "reflectance_below_the_gap": null, "electronic_polarisability_Å3_per_formula_unit": null, "electronic_permittivity_tensor": null, "born_charges_e": null}, "structure": {"cell": {"a": 6.484, "b": 4.082, "c": 14.851}, "sites": [["Bi", "4c", 0.2299, 0.25, 0.0572], ["Cu", "4c", 0.2485, 0.25, 0.8289], ["Se", "4c", 0.1347, 0.25, 0.4002], ["Se", "4c", 0.3812, 0.25, 0.6774]], "relaxed_in": "r²SCAN+rVV10", "starting_structure": "a calculated one from the Open Quantum Materials Database"}, "ground_state": {"method": "r²SCAN+rVV10", "program": "dft", "energy_above_hull_meV_per_atom": 26, "magnetic_order": "none"}, "notes_on_the_results": {"notes": ["The numbers that follow are only as calculated, and are too unsure to count as results. The response to a field didn't converge with the k-points of our usual mesh, and no finer one was run.", "Electronic permittivity ε∞, with the ions held: 11.22 along a, 12.88 along b and 10.87 along c, with a mean of 11.66. Well below the gap and above the vibrations, the mean gives a refractive index of 3.414, and the birefringence is 0.291.", "Born charges in e, as means over directions: Bi +3.79 (principal values +1.73, +4.08 and +5.54), Cu +0.98, Se1 −2.45 (principal values −2.91, −2.59 and −1.85), Se2 −2.31 (principal values −3.65, −2.06 and −1.23).", "Where the gap without exact exchange is narrow or closed, as it is here, HSE06's electronic permittivity can be far off.", "Spin–orbit coupling may invert the bands, and these values, which leave it out, could then be far off.", "The remaining notes are on the crystal's structure and ground state.", "Learned potentials relaxed some other structures of this formula and put them higher, and DFT didn't calculate them, so one may still be lower."]}, "run_times": {"this_property": ["HSE06 single point (16 atoms, 24 k-points): 90 s on 16 vCPUs (Intel Xeon).", "HSE06 DFPT permittivity and Born charges with their ground state (16 atoms, 24 k-points): 35 min on 32 vCPUs (Intel Xeon).", "r²SCAN DFPT permittivity and Born charges with their ground state (16 atoms, 24 k-points): 5.3 min on 16 vCPUs (Intel Xeon).", "r²SCAN DFPT permittivity and Born charges with their ground state (16 atoms, 100 k-points, 504-point k-mesh for the density and further k-points of its own for the field's response): 7.6 min on 16 vCPUs (AMD EPYC).", "Together these used 23 vCPU-hours."]}}